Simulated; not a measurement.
{"formula": "LaAu3In4", "space_group": "P4/mmm", "property": "phonon-limited electrical resistivity", "method": {"name": "Harmonic phonons and their coupling to the electrons by linear response in PBEsol, with spin–orbit coupling, and then the Boltzmann equation, whose result our own script scales to the converged plasma energy", "program": "dft", "known_error": "In our tests on 16 heavy metals it gave 0.6 to 1.3 times the measured resistivities, and typically 0.85 times."}, "notes": ["The mesh of phonons stands for a supercell 13 Å wide. The electrons' smearing of 0.4 eV, with which the phonons were calculated, can hide a weak charge-density wave. For the sums over the Fermi surface, the phonons and their coupling were interpolated onto a much denser mesh.", "The resistivity that is given without an axis is the inverse of the conductivity's mean over directions, the mean free path is a mean too, and the plasma energy a root mean square.", "In our tests on 19 superconductors, which were without spin–orbit coupling, λ in PBEsol missed the value inferred from experiment by a factor of 1.4 on average.", "It's in PBEsol since we don't run r²SCAN's linear response with spin–orbit coupling."], "caution": "Some of these results are doubtful; see the notes after them.", "values": {"resistivity_300K_microohm_cm": 22, "resistivity_by_axis_300K_microohm_cm": {"a": 17, "c": 56}, "resistivity_rise_300K_percent_per_K": 0.34, "resistivity_77K_microohm_cm": 5.0, "resistivity_of_8nm_wire_along_best_of_three_axes_300K_microohm_cm": 29, "current_weighted_mean_free_path_300K_nm": 7.1, "drude_lifetime_300K_fs": 8.7, "electronic_thermal_conductivity_by_wiedemann_franz_300K_W_per_m_K": 33, "plasma_energy_eV": 5.0, "plasma_energy_by_axis_eV": {"a": 5.7, "c": 3.2}, "root_mean_square_fermi_speed_1e6_m_per_s": 0.72, "states_of_both_spins_at_fermi_level_per_eV_per_atom": 0.43, "electron_phonon_coupling_lambda": 0.49, "transport_electron_phonon_coupling": 0.47, "phonon_energy_below_which_half_of_the_transport_coupling_lies_meV": 7.4, "phonon_energy_below_which_half_of_the_resistivity_at_77K_lies_meV": 7.0}, "structure": {"cell": {"a": 4.527, "c": 9.305}, "sites": [["La", "1a", 0, 0, 0], ["Au", "1b", 0, 0, 0.5], ["Au", "2h", 0.5, 0.5, 0.1437], ["In", "4i", 0, 0.5, 0.3191]], "relaxed_in": "r²SCAN", "starting_structure": "a calculated one from the Alexandria database"}, "ground_state": {"method": "r²SCAN", "program": "dft", "energy_above_hull_meV_per_atom": 2, "magnetic_order": "none"}, "notes_on_the_results": {"notes": ["The values aren't for the structure given, but for the one to which it relaxes again in PBEsol without spin–orbit coupling, where its volume is 2.2% smaller.", "In μΩ cm, the resistivity is 1207 times the transport coupling, λ_tr, over the square of the plasma energy in eV, times 0.99 for how fully 300 K excites the phonons, and times 1.00 for the rest: the current favours the states that scatter least, and the bands change within kT of the Fermi level. The rise with temperature and the value at 77 K are by Ziman's formula, which at 77 K lay 10 to 80% above the full Boltzmann equation in our tests.", "The wire is a square one along a, the best of three directions at right angles, whose walls scatter every electron diffusely. Wires in other directions may differ: in our two tests on cubic metals, they gave up to 7% more in NiAl, and about twice as much in ReO₃.", "The mean free path isn't scaled to the converged plasma energy, and its convergence with the mesh for the Fermi surface wasn't checked. With an eighth of the points on the mesh for the Fermi surface, the resistivity comes out within 1%, and the wire's differs by under 1%. The full mesh's density of states is within 3% of the converged one. The phonons' own mesh wasn't refined. At q = (0, 0, 0.5), q = (0.5, 0, 0.5) and q = (0.5, 0.5, 0.5) in the reciprocal axes of the cell that is given, where a distortion would double the primitive cell, the phonons are merely interpolated, so an instability there could be missed."]}, "run_times": {"this_property": ["PBEsol single point, 2 runs (8 atoms): 12 s (75 k-points) and 33 s (486 k-points) on 4 vCPUs (Intel Xeon).", "PBEsol relaxation (8 atoms, 192 k-points, 5 steps): 31 s on 4 vCPUs (Intel Xeon).", "PBEsol+SOC DFPT electron–phonon coupling with its ground state, Boltzmann resistivity and Eliashberg equations (8 atoms, 216 k-points, 8-point q-mesh, 4,096-point fine k- and q-mesh): 2.1 h on 60 vCPUs (Intel Xeon).", "Together these used 123 vCPU-hours."]}}